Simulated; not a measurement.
{"formula": "ZnAs2", "space_group": "P4_32_12", "property": "band gap under pressure", "method": {"name": "r²SCAN, from cells of slightly less and more volume with the shape and atoms relaxed, at 0 K", "program": "dft", "known_error": "In our tests of r²SCAN on nine mostly stiff crystals without moments, the gap's dE/d ln V was on average 1.0 eV from the measured one and its dE/dP 7 meV per GPa, though a soft crystal's error per GPa can be many times that."}, "notes": ["The remaining notes are on the crystal's structure and ground state.", "The gap in r²SCAN is typically 20 to 30% too narrow, by our tests."], "caution": "Some of these results are doubtful; see the notes after them.", "values": {"gap_slope_with_pressure_meV_per_GPa": null, "gap_slope_with_log_volume_eV": null, "least_direct_gap_slope_with_log_volume_eV": -3.0, "hydrostatic_bulk_modulus_GPa": 61.5}, "measured": ["Measured on ZnAs2 (P21/c): bulk modulus 56 GPa."], "structure": {"cell": {"a": 5.378, "c": 19.338}, "sites": [["Zn", "8b", 0.14, 0.3498, 0.1983], ["As", "8b", 0.004, 0.9796, 0.8736], ["As", "8b", 0.1728, 0.6886, 0.4455]], "relaxed_in": "r²SCAN", "starting_structure": "a guess, made by putting other elements into another crystal's structure, and relaxing or resizing it with learned potentials"}, "ground_state": {"method": "r²SCAN", "program": "dft", "energy_above_hull_meV_per_atom": 0, "band_gap_eV": 1.33, "magnetic_order": "none"}, "notes_on_the_results": {"notes": ["With 2% less and more volume (steps of 0.02 in ln V), and the shape and atoms relaxed, the pressure changes by +1.29 and −1.17 GPa, which is a bulk modulus of 61.5 GPa. Each 1% of volume changes a by 0.33% and c by 0.34%.", "The r²SCAN gap changes by +2 meV when squeezed and by −39 meV when stretched. Those make no single slope, as the bottom of the conduction bands moves to another k-point when stretched. The squeezed side alone gives a dE/d ln V of −0.12 eV and the stretched side −1.97, and neither counts as a result.", "The least direct gap changes by +60 meV when squeezed and by −60 meV when stretched, so its dE/d ln V is −3.00 eV and its dE/dP is 48.9 meV per GPa."]}, "run_times": {"this_property": ["r²SCAN relaxation in a fixed cell, 5 runs (24 atoms, 64 k-points): from 18 s (1 step) to 68 s (4 steps) on 16 vCPUs (Intel Xeon), summing to 3.3 min.", "r²SCAN single point with band energies, 3 runs (24 atoms, 18 k-points, bands at 18 k-points): 13 to 22 s each on 16 vCPUs (Intel Xeon), summing to 49 s.", "Together these used 66 vCPU-minutes."]}}